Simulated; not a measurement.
{"formula": "Ho2RhIn8", "space_group": "P4/mmm", "property": "plasma frequency and Fermi velocity", "method": {"name": "r²SCAN", "program": "Our DFT code and BoltzTraP2 26.3.1", "known_error": "In our tests on 28 metals, its plasma frequencies missed the measured ones by 13% in the median and were mostly too high, most of all in the magnets Fe and FeSn, at 1.7 and 2.6 times the measured."}, "notes": ["BoltzTraP2 interpolated the bands from 528 irreducible k-points. The sums over the Fermi surface are at 300 K, without spin–orbit coupling. The plasma frequency is Drude's, unscreened. All electrons are taken to have one mean free path λ, which isn't calculated. Correlations that make electrons heavier are left out.", "The remaining notes are on the crystal's structure and ground state.", "Ho is calculated as trivalent, with its 4f electrons held in the core, so their moment and levels are left out. Its PAW file is pslibrary's, regenerated with an added f projector that was set by agreement with VASP."], "values": {"plasma_frequency_eV": 4.88, "rms_fermi_velocity_1e5_m_per_s": 7.84, "resistivity_times_mean_free_path_1e-16_ohm_m2": 17.0, "lowest_plasma_frequency_eV": 3.66, "highest_plasma_frequency_eV": 5.39, "resistivity_times_mean_free_path_along_best_axis_1e-16_ohm_m2": 14.3, "resistivity_times_mean_free_path_along_worst_axis_1e-16_ohm_m2": 27.5}, "structure": {"cell": {"a": 4.605, "c": 12.014}, "sites": [["Ho", "2g", 0, 0, 0.3098], ["Rh", "1a", 0, 0, 0], ["In", "2e", 0, 0.5, 0.5], ["In", "2h", 0.5, 0.5, 0.3081], ["In", "4i", 0, 0.5, 0.1237]], "relaxed_in": "r²SCAN", "starting_structure": "a calculated one from the Open Quantum Materials Database"}, "ground_state": {"method": "r²SCAN", "program": "our DFT code", "energy_above_hull_meV_per_atom": 0, "magnetic_order_without_4f_moments": "none"}, "notes_on_the_results": {"notes": ["The plasma frequency is 5.39 eV in the ab plane and 3.66 along c, with a root mean square of 4.88. On their own k-mesh, these sums have 0.34 states per eV and atom at the Fermi level.", "The resistivity times λ is 14.3 × 10⁻¹⁶ Ω m² in the ab plane and 27.5 along c, with a harmonic mean of 17.0."]}, "run_times": {"this_property": ["Our DFT code, r²SCAN single point with band energies (11 atoms, 196 k-points, bands at 40 k-points): 30 s on 4 vCPUs (AMD EPYC).", "Our DFT code, r²SCAN single point with band energies, 6 runs (11 atoms, 196 k-points): from 11 s (bands at 92 k-points) to 24 s (bands at 528 k-points) on 16 vCPUs (AMD EPYC), summing to 1.9 min.", "BoltzTraP2, band interpolation and Boltzmann transport, 4 runs (11 atoms, 6 bands): from 7 s (40 irreducible k-points) to 8 s (92 irreducible k-points) on 4 vCPUs (AMD EPYC), summing to 29 s.", "Together these used 34 vCPU-minutes."]}}